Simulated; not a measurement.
{"formula": "MnNi4", "space_group": "Immm", "property": "Bader charges", "method": {"name": "r²SCAN, with Bader's analysis of the density", "program": "our DFT code", "known_error": "In our tests on over 100 crystals, our DFT code's and VASP's mean charges of an element differed by 0.01 e in the median, and by about 0.3 e at most, in perchlorates, where our DFT code's match a calculation with all the electrons."}, "notes": ["Sites are numbered by element in the order of the structure's list, and are given only where an element's atoms differ by 0.05 e or more.", "A Bader charge is not an oxidation state: in a salt it's usually smaller, and in an alloy it also counts how the atoms share the space.", "Our own script averages the atoms' charges, and gives any maximum of the density on a bond between two like atoms of a non-metal or metalloid to those atoms.", "Electrons between the atoms, as in an electride, count as an atom's unless the density has a maximum there.", "The remaining notes are on the crystal's structure and ground state.", "Another structure of this formula, one from Alexandria in space group I4/m, lies 20 meV per atom below the crystal.", "r²SCAN can give a metal moments that are too large, or that the real one lacks, and can choose the wrong order."], "values": {"mean_charges_e": {"Mn": 0.6, "Ni": -0.15}, "charges_of_unlike_sites_e": {"Ni1": -0.05, "Ni2": -0.25}, "mean_basin_volumes_Å3": {"Mn": 10.5, "Ni": 11.3}}, "structure": {"cell": {"a": 2.574, "b": 3.417, "c": 12.697}, "sites": [["Mn", "2a", 0, 0, 0], ["Ni", "4i", 0, 0, 0.2025], ["Ni", "4i", 0, 0, 0.3948]], "relaxed_in": "r²SCAN", "starting_structure": "a calculated one from the Alexandria database"}, "ground_state": {"method": "r²SCAN", "program": "our DFT code", "energy_above_hull_meV_per_atom": 74, "magnetic_order": "ferromagnetic"}, "run_times": {"this_property": ["Our DFT code, r²SCAN single point with Bader charges (5 atoms, 1,620 k-points, spin-polarised): 88 s on 4 vCPUs (AMD EPYC)."]}}